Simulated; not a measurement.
{"formula": "Y2HgO4", "space_group": "C2/m", "property": "Bader charges", "method": {"name": "r²SCAN, with Bader's analysis of the density", "program": "our DFT code", "known_error": "In our tests on over 100 crystals, our DFT code's and VASP's mean charges of an element differed by 0.01 e in the median, and by about 0.3 e at most, in perchlorates, where our DFT code's match a calculation with all the electrons."}, "notes": ["Sites are numbered by element in the order of the structure's list, and are given only where an element's atoms differ by 0.05 e or more.", "A Bader charge is not an oxidation state: in a salt it's usually smaller, and in an alloy it also counts how the atoms share the space.", "Our own script averages the atoms' charges, and gives any maximum of the density on a bond between two like atoms of a non-metal or metalloid to those atoms.", "The values leave out spin–orbit coupling.", "The remaining notes are on the crystal's structure and ground state.", "The gap in r²SCAN is typically 20 to 30% too narrow, by our tests."], "values": {"mean_charges_e": {"Y": 2.23, "Hg": 0.86, "O": -1.33}, "charges_of_unlike_sites_e": {"O1": -1.43, "O2": -1.43, "O3": -1.23, "O4": -1.23}, "mean_basin_volumes_Å3": {"Y": 12.5, "Hg": 22.2, "O": 14.2}}, "structure": {"cell": {"a": 13.562, "b": 3.61, "c": 10.048, "beta": 122.42}, "sites": [["Y", "4i", 0.1192, 0, 0.4613], ["Y", "4i", 0.3401, 0, 0.1997], ["Hg", "4i", 0.3868, 0, 0.8391], ["O", "4i", 0.0823, 0, 0.6531], ["O", "4i", 0.267, 0, 0.3871], ["O", "4i", 0.2979, 0, 0.9454], ["O", "4i", 0.4646, 0, 0.7186]], "relaxed_in": "r²SCAN", "starting_structure": "a calculated one from the Materials Project"}, "ground_state": {"method": "r²SCAN", "program": "our DFT code", "energy_above_hull_meV_per_atom": 0, "magnetic_order": "none"}, "run_times": {"this_property": ["Our DFT code, r²SCAN single point with Bader charges (14 atoms, 200 k-points): 26 s on 4 vCPUs (Intel Xeon)."]}}